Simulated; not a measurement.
{"formula": "Ba3NiRu2O9", "space_group": "P6_3/mmc", "property": "surface energy and band edges", "of": {"face": "(1 0 -1 0)", "termination": "half a plane of Ba2Ni2, with O at 0.17 Å beneath it as cut"}, "method": {"name": "r²SCAN+U (U = 2.4 eV on Ni) on a slab, with HSE06 for the band edges that are marked so", "program": "dft", "known_error": "Magnets with a gap are untested, and on ten faces of other crystals ionisation energies were on average 0.8 eV too low in r²SCAN and 0.4 eV off in HSE06, and up to 1.7 and 1.1 too low. No slab in those tests had a U."}, "notes": ["The slab was started in the crystal's magnetic order, and no other was tried at the face.", "The band edges are the crystal's own, and leave out the face's states in the gap.", "The moments are sizes, for each element's outermost atoms, however deep those lie. Each is within a sphere whose radius is about 0.4 of its atom's shortest bond, so a change in that bond at the face changes the value by that alone.", "The cut leaves half of one plane on each side, and a face that ends in a whole plane can have very different values.", "The cut breaks 24.6 Ba–O (2.87 to 2.92 Å) and 7.4 Ni–O (2.07 Å) bonds per nm², for the two new faces together.", "With a U, the d or f electrons at a face may have several states, and no other was sought.", "The slab is bare and stoichiometric. A learned potential (PET-OMat) chose its cut and starting positions, from which r²SCAN+U relaxed it, with its middle held. A reconstruction may have been missed.", "The remaining notes are on the crystal's structure and ground state.", "A non-collinear magnetic order, of which none was calculated, may be lower.", "r²SCAN+U can choose the wrong magnetic order, or give one to a crystal that really has none."], "caution": "The crystal's structure or ground state is in some doubt; see the notes after the results.", "values": {"surface_energy_J_per_m2": 0.94, "ionisation_energy_eV": 4.08, "electron_affinity_eV": 2.79, "ionisation_energy_hse06_eV": 5.03, "electron_affinity_hse06_eV": 2.46, "gap_at_face_eV": 0.89, "filled_surface_states_above_valence_top_eV": 0.3, "empty_surface_states_below_conduction_bottom_eV": 0.11, "tensile_surface_stress_averaged_over_directions_N_per_m": -0.1, "outer_atoms_move_out_from_slab_middle_A": {"Ba": -0.16, "Ni": -0.56}, "moment_within_spheres_of_topmost_atoms_μB": {"Ni": 1.47, "Ru": 1.37}, "their_moment_within_spheres_in_the_crystal_μB": {"Ni": 1.72, "Ru": 1.41}}, "structure": {"cell": {"a": 5.757, "c": 14.155}, "sites": [["Ba", "2b", 0, 0, 0.25], ["Ba", "4f", "1/3", "2/3", 0.0889], ["Ni", "2a", 0, 0, 0], ["Ru", "4f", "1/3", "2/3", 0.6538], ["O", "6h", 0.5163, 0.0326, 0.25], ["O", "12k", 0.1708, 0.3416, 0.5832]], "relaxed_in": "r²SCAN+U (U = 2.4 eV on Ni)", "starting_structure": "a calculated one from the Materials Project", "slab": {"atoms": 180, "thickness_A": 29.9, "surface_cell": {"a": 5.75, "b": 14.15, "gamma": 90.0}}}, "ground_state": {"method": "r²SCAN+U", "program": "dft", "energy_above_hull_meV_per_atom": 0, "magnetic_order": "antiferromagnetic"}, "notes_on_the_results": {"notes": ["The remaining notes are on the crystal's structure and ground state.", "In its magnetic order, a distortion shifts atoms by up to 0.05 Å, which is averaged out in the structure that is given.", "The crystal has moments on Ru, which has no U, and in our tests on such compounds the gap in r²SCAN+U was typically a third of HSE06's.", "The ground state leaves out spin–orbit coupling, which is strong on Ru, and can change or remove the moments, and with them the order and any gap."]}, "run_times": {"this_property": ["The learned potential PET-OMat, first guess at the structure, which DFT may not use (60 atoms): 10 s on 4 vCPUs (AMD EPYC).", "The learned potential PET-OMat, screening and relaxations of candidate slabs, 5 runs: from 8 s (at most 96 atoms) to 14 min (at most 200 atoms, 9 faces) on 16 vCPUs (AMD EPYC), summing to 22 min.", "r²SCAN+U single point, 16 runs (spin-polarised): from 33 s (60 atoms, 24 k-points) to 15 min (300 atoms, 4 k-points, cell with vacuum) on 16 vCPUs (AMD EPYC), summing to 71 min.", "r²SCAN+U single point, 5 runs (spin-polarised, cell with vacuum): from 14 min (300 atoms, 4 k-points) to 82 min (300 atoms, 20 k-points) on 32 vCPUs, summing to 3.3 h.", "r²SCAN+U relaxation in a fixed cell, 6 runs (spin-polarised, cell with vacuum): from 2.2 min (60 atoms, 6 k-points, 9 steps) to 14 min (180 atoms, 8 k-points, 5 steps) on 16 vCPUs (AMD EPYC), summing to 49 min.", "r²SCAN+U relaxation in a fixed cell, 3 runs (spin-polarised, cell with vacuum): from 17 min (300 atoms, 4 k-points, 6 steps) to 55 min (300 atoms, 12 k-points, 7 steps) on 32 vCPUs, summing to 97 min.", "r²SCAN+U single point with band energies, 2 runs (300 atoms, bands at 14 k-points, spin-polarised, cell with vacuum): 41 min (6 k-points) and 68 min (20 k-points) on 32 vCPUs.", "r²SCAN+U single point with band energies, 3 runs (spin-polarised): from 21 s (60 atoms, 18 k-points, bands at 1 k-point) to 24 min (180 atoms, 10 k-points, bands at 18 k-points, cell with vacuum) on 16 vCPUs (AMD EPYC), summing to 32 min.", "HSE06 single point with band energies (60 atoms, 8 k-points, bands at 3 k-points, spin-polarised): 1.9 min on 32 vCPUs (AMD EPYC).", "HSE06 single point, out of memory (180 atoms, 4 k-points, spin-polarised, cell with vacuum): 2.8 min on 16 vCPUs (AMD EPYC).", "HSE06 single point (60 atoms, 6 k-points, spin-polarised, cell with vacuum): 6.2 min on 16 vCPUs (AMD EPYC).", "HSE06 single point (120 atoms, 6 k-points, spin-polarised, cell with vacuum): 12 min on 32 vCPUs (AMD EPYC).", "Together these used 272 vCPU-hours.", "These runs were for 5 cuts of its faces together."]}}